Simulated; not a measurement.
{"formula": "K5Na3Mo4O16", "space_group": "P1", "property": "point defect", "of": {"defect": "Nd on Na's site", "site": ["Na", "1a", 0.725, 0.3771, 0.5894]}, "method": {"name": "r²SCAN supercell at one k-point, searched from several starting structures in PBEsol, corrected for its size, and set against HSE06's band edges, with the 4f electrons of Nd held in the core, as many as Nd³⁺ has", "program": "VASP 6.6.1, with our DFT code for the band edges and the permittivity, and pydefect 0.10.1 for the correction", "known_error": "This sort of defect wasn't checked systematically, but donors' levels deeper than 0.1 eV were 0.4 eV from measured ones on average, and anion vacancies' 0.6 eV; any level at which the 4f shell of Nd gains or loses an electron is missing, and so is any charge that needs one; formation energies were 0.5 eV off for Schottky and Frenkel pairs, nearly all in halides, and a like calculation of neutral oxygen vacancies was 0.8 eV off."}, "notes": ["Each charge's spin was chosen at a k-point that splits degenerate levels, and in PBEsol unless another came close there, so a higher one may be the true one. Only the nearest neighbours are listed, so longer bonds may be left out. In such a compound of Mo, HSE06's gap may be too wide as well as too narrow, and the levels' depths err with it. The edges' error also passes into the formation energies of charged states, and of those with a shallow or localised carrier.", "The remaining notes are on the crystal's structure and ground state.", "In a wide-gap oxide of Ti, V, Nb, Ta, Mo or W, the gap in r²SCAN is typically 0 to 15% below the measured edge of absorption, by our tests."], "caution": "Some of these results are doubtful; see the notes after them.", "structure": {"cell": {"a": 5.924, "b": 5.942, "c": 15.027, "alpha": 90.99, "beta": 89.56, "gamma": 119.13}, "sites": [["K", "1a", 0, 0, 0], ["K", "1a", 0.092, 0.0808, 0.4989], ["K", "1a", 0.4081, 0.7124, 0.1714], ["K", "1a", 0.6388, 0.3052, 0.8316], ["K", "1a", 0.7844, 0.4251, 0.3357], ["Na", "1a", 0.3369, 0.6683, 0.6787], ["Na", "1a", 0.705, 0.3585, 0.082], ["Na", "1a", 0.725, 0.3771, 0.5894], ["Mo", "1a", 0.0089, 1.0139, 0.7227], ["Mo", "1a", 0.0715, 0.0484, 0.2226], ["Mo", "1a", 0.3383, 0.6676, 0.9411], ["Mo", "1a", 0.4262, 0.7346, 0.4535], ["O", "1a", 0.0015, 0.5327, 0.9578], ["O", "1a", 0.0516, 0.1085, 0.8353], ["O", "1a", 0.1559, 0.5929, 0.5263], ["O", "1a", 0.3021, 0.225, 0.6675], ["O", "1a", 0.3169, 0.6342, 0.3435], ["O", "1a", 0.4117, 0.202, 0.2104], ["O", "1a", 0.4311, 0.7103, 0.8283], ["O", "1a", 0.4519, 0.4808, 0.9964], ["O", "1a", 0.4876, 0.973, -0.0041], ["O", "1a", 0.5732, 0.0733, 0.4673], ["O", "1a", 0.6389, 0.6221, 0.4865], ["O", "1a", 0.7585, 0.0526, 0.6735], ["O", "1a", 0.9464, 0.6915, 0.7081], ["O", "1a", 0.9367, 0.7466, 0.1657], ["O", "1a", 0.9529, 0.2314, 0.1678], ["O", "1a", 0.9652, 0.994, 0.3335]], "relaxed_in": "r²SCAN", "starting_structure": "a calculated one from the Materials Project"}, "values": {"host_band_gap_eV": 5.88, "stable_charges": [2, 1, 0], "further_charges_may_be_stable": true, "transition_levels": [{"charges": "+2/+1", "above_valence_band_eV": 4.52, "below_conduction_band_eV": 1.36}, {"charges": "+1/0", "above_valence_band_eV": 5.0, "below_conduction_band_eV": 0.88}], "formation_energy_with_fermi_level_at_valence_band_top_eV": {"+2": -6.85, "+1": -2.33, "0": 2.67}, "formation_energy_with_fermi_level_in_mid_gap_eV": -0.97, "growth_for_these_energies": {"favours_the_defect": "most", "chemical_potentials_from_elements_at_0_K_eV": {"Nd": -3.71, "Na": -0.73}, "in_equilibrium_with": ["the phases into which the crystal would decompose, in its place", "elemental Mo", "solid Na₂MoO₄ from the Materials Project", "solid Nd₂O₃ from the Materials Project", "solid Nd₅Mo₂O₁₂ (structure by analogy)"]}, "unpaired_electrons_outside_4f_shells": {"+2": 0, "+1": 1, "0": 2}, "capture_of_a_carrier": {"charge_before": 1, "captures": "hole", "zero_phonon_line_eV": 4.52, "relaxation_energy_eV": 0.43, "mean_phonon_energy_meV": 83, "huang_rhys_factor": 5.1, "classical_barrier_to_nonradiative_capture_eV": 9.84, "emission_peak_if_radiative_eV": 4.09, "emission_width_at_300_K_eV": 0.46}}, "ground_state": {"method": "r²SCAN", "program": "our DFT code", "energy_above_hull_meV_per_atom": 6, "magnetic_order": "none"}, "notes_on_the_results": {"notes": ["Charges from +2 to 0 were calculated, in a supercell of 84 atoms whose images lie 10.2 Å apart. There, at one mean-value k-point, away from Γ, VASP relaxed 13 defect structures with PBEsol, and then, with r²SCAN, the best at each charge that the defect held. A relaxation stops, often at its first step in the second functional, once it is predicted to gain under 4 meV more in the first or 8 meV in the second, and that gain is counted. One that runs out of steps may have up to 50 meV left. The size correction (after Kumagai and Oba) uses a static permittivity of 6.0 to 8.2 by axis. Of three sites it is on the one that is lowest at a charge of +2, by 0.27 and 0.41 eV in PBEsol. Its other charges were started only there, and on another site its levels may differ.", "Aligned by the mean electrostatic potential, HSE06's valence-band top lies 0.72 eV below r²SCAN's, and its conduction-band bottom 0.40 eV above r²SCAN's, whose gap is 4.77 eV with the supercell's settings. Unless it is said below, a deep level stays put while those edges move, so its depth changes by that edge's shift.", "At a charge of +2, it has 6 O at 2.33 to 2.38 Å, where Na had 6 O at 2.36 to 2.50 Å. At a charge of +1, with one unpaired electron and 57% of the atoms' spin on three Mo, it has 6 O at 2.34 to 2.38 Å, where Na had 6 O at 2.36 to 2.50 Å. At a charge of 0, with two unpaired electrons and 75% of the atoms' spin on five Mo, it has 6 O at 2.34 to 2.40 Å, where Na had 6 O at 2.36 to 2.50 Å.", "These energies put the crystal 6 meV per atom above its competing phases of other formulas, which is within the functional's error, so it is taken as level with them, which narrows the chemical potentials' range or fixes them.", "At a charge of +1 the defect can capture a hole from the valence-band top, which frees 4.52 eV. The atoms then move, by 1.3 amu^½ Å in mass-weighted distance, and give 0.43 eV to phonons, so the emission peaks at 4.09 eV. Of that relaxation, 0.27 eV is the correction for the cell's size, mostly for the ions' polarisation beyond it. The motion and its forces are only those within the cell. By the forces that set off that motion, the phonons' mean energy is 83 meV, and so the Huang–Rhys factor is 5.1. That makes the band 0.44 eV wide at half its height in the cold, and 0.46 eV at 300 K. The two states' parabolas cross 9.8 eV up, which is the classical barrier to capture without light. Any error in HSE06's gap passes into these energies. Stiff modes rule the phonons' mean energy, so the Huang–Rhys factor is a lower bound. This isn't the light of a transition within Nd's own d or f shells, which wasn't calculated. The hole is taken from its band's edge, though by this method it first traps itself in this crystal, by 0.97 eV, which would lower the zero-phonon line by as much. In our tests in GaN, this method's emission peaks were 0.15 to 0.9 eV too low.", "The 4f electrons of Nd are held in the core, so any band edge, level or trapping that they would bring is left out. No run was made at a negative charge, since the search stops where PBEsol shows no level of the defect's own for more electrons, so such a state isn't ruled out.", "O₂ is taken as no richer than at 1000 K and 1 bar, and all else is at 0 K. With the Fermi level less than 3.42 eV above the valence-band top its energy is below zero, so it would form until it had pushed the Fermi level back.", "The remaining notes are on the crystal's structure and ground state.", "The crystal's relaxation moved far from the starting structure."]}, "run_times": {"this_property": ["Our DFT code, r²SCAN single point (28 atoms, 24 k-points): 16 s on 16 vCPUs (Intel Xeon).", "Our DFT code, HSE06 single point with band energies (28 atoms, 12 k-points, bands at 3 k-points): 3.5 min on 16 vCPUs (Intel Xeon).", "Our DFT code, r²SCAN single point with band energies (28 atoms, 50 k-points, bands at 4 k-points): 12 s on 16 vCPUs (AMD EPYC).", "Our DFT code, r²SCAN DFPT Γ-point phonons, permittivity and Born charges with their ground state (28 atoms, 24 k-points, further k-points of its own for the field's response): 89 s on 16 vCPUs (AMD EPYC).", "pydefect, finite-size charge corrections, 11 runs: 2 to 3 s each on 4 vCPUs (Intel Xeon), summing to 24 s.", "Its runs, timed or not, include those on the perfect crystal, and any on an element, but not those behind its hull of competing phases."]}}